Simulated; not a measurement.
{"material": "amorphous SiO₂/largely crystalline HfO₂ with an oxide layer of 50% Ba and 50% Rb", "family": "dipole layers between amorphous silica and largely crystalline hafnia", "design": {"dopant": "Ba", "codopant": "Rb", "share": 50}, "added_cations_1e14_per_cm2": {"Ba": 3.63, "Rb": 3.63}, "method": "Learned potentials made this structure. NEP89 quenched the two films, and PET-MAD relaxed them, and then, with every mass set to 25 u, melted the middle of the stack at 5000 K, held it at 3200 K for 4.5 ps, cooled it to 1400 K in 9 ps and then to 100 K, and relaxed it. r²SCAN at 500 eV (PAW, Γ point, dipole correction) then relaxed it for up to 12 steps, towards 0.12 eV/Å. Atoms tagged 0 stayed where the potentials put them, and those tagged 2 moved as one body. The undoped stacks' and crystalline oxides' values were calculated beforehand in the DFT code, with the same PAW files. A threshold shift is the vacuum step of a blank, which is the same stack with a layer of HfO₂, less this stack's.", "check_against_measurements": "This method missed its check: for six elements, differences between mean shifts were 0.32 V off, where 0.25 was allowed and predicting no change gives 0.44. That supports a large change's direction, and not its size. The other quantities are unchecked. No measured shift was compared for Ba. No measured shift was compared for Rb.", "limits": "There is no silicon channel, gate metal or fixed charge, and the layer was put at the interface by hand. The potentials have no explicit long-range electrostatics. PET-MAD's energies favour large dipoles more than r²SCAN's do, so it probably exaggerates differences between layers. The slab's free faces can set its gap. The melt's height is fixed by an assumed volume for each oxide, which the added thickness mostly repeats.", "note": "This is one small glass. Its step scatters from glass to glass by 0.6 to 1.2 V, depending on the layer, so only the mean of many is a prediction. A state's shares are as the DFT code divides it among the atoms, and another division would give other shares.", "zero_of_the_shifts": "The blank only adds HfO₂ to HfO₂, which should shift nothing, yet its vacuum step lies 0.26 ± 0.05 V from that of the stack with no layer, for an unknown cause. So the zero of these shifts is unsure by about that much, and those from the blank were mostly more negative than the measured ones.", "threshold_shift_of_all_cells_V": {"mean": -1.64, "standard_error": 0.106, "cells": 126, "mean_from_the_stack_with_no_layer": -1.378}, "r2SCAN": {"vacuum_step_hafnia_less_silica_eV": -0.413, "slab_gap_eV": 4.176, "highest_filled_state_shares": {"Si": 0.0, "O": 0.94, "Hf": 0.05, "Rb": 0.0, "Ba": 0.01}, "lowest_empty_state_shares": {"Si": 0.13, "O": 0.6, "Hf": 0.04, "Rb": 0.16, "Ba": 0.08}, "threshold_shift_V": -0.98, "largest_force_left_eV_per_angstrom": 0.088, "dopants": {"Ba": {"effective_coordination_number": 5.22, "oxygen_bond_angstrom": 2.642, "share_of_its_oxygens_on_Si": 0.3, "share_of_its_oxygens_on_Hf": 0.7}, "Rb": {"effective_coordination_number": 5.62, "oxygen_bond_angstrom": 2.944, "share_of_its_oxygens_on_Si": 0.83, "share_of_its_oxygens_on_Hf": 0.17}}, "Si_O_Si_bridges": 46, "oxygens_on_one_Si": 5, "O_O_bonds": 0}, "structure_from_the_learned_potentials": {"cell_angstrom": [10.5, 10.5, 30.0], "elements": "Si O O O O O O O O O Si Si O Si O O O O O Si O O Si Si Si O O Si O O O O O Si Si Si Si O O O Si O Si O O Si O Si O O O O O O O Si Si O O Si O Si Si O O Si O O O O O Si Hf Hf O Hf Hf O O O Hf O Hf O O O O O O O O O O O Hf Hf O O O O O O O O O O O Hf O O O Hf O Hf Hf O Hf O O Hf O Hf Hf O O Hf O O Hf O O Hf Hf O Hf O O O Hf O Hf O O Hf Rb O O Ba Rb Ba O Ba O Rb Rb O O Ba", "tags": "01001000000011111010000110011010001111010101011010101011001001100001111011121212221222222221112211222112122112121211121212221112211121211112122111111111111111", "positions_angstrom": [[1.001, 0.464, 6.494], [0.652, 9.628, 10.557], [0.733, 9.462, 5.867], [10.414, 1.648, 6.152], [2.374, 0.712, 11.88], [9.079, 9.995, 8.831], [3.467, 5.588, 7.706], [7.79, 6.24, 5.506], [2.524, 7.428, 5.88], [0.857, 7.606, 7.818], [3.625, 1.691, 6.957], [9.263, 5.832, 6.088], [8.802, 2.679, 12.876], [3.899, 0.158, 12.11], [6.245, 3.607, 12.17], [8.746, 5.065, 12.082], [8.214, 7.201, 10.895], [1.061, 4.887, 8.055], [10.221, 0.856, 12.406], [0.24, 6.236, 8.448], [2.949, 3.075, 7.444], [9.174, 3.035, 8.185], [0.988, 7.881, 6.216], [8.838, 5.767, 10.621], [2.058, 4.153, 11.484], [4.939, 6.402, 5.557], [7.831, 2.153, 6.127], [9.777, 2.249, 11.466], [10.35, 6.128, 10.04], [4.55, 7.909, 7.638], [5.005, 2.191, 10.212], [6.599, 3.22, 8.185], [0.977, 0.293, 8.099], [2.572, 4.368, 8.318], [7.76, 3.944, 12.866], [0.0, 0.113, 9.366], [2.491, 9.563, 14.33], [7.218, 9.338, 10.74], [10.41, 6.859, 5.496], [6.124, 7.681, 12.603], [3.802, 6.824, 6.673], [8.307, 2.59, 10.533], [9.294, 2.764, 6.562], [7.905, 4.932, 9.627], [5.089, 1.95, 6.29], [6.733, 7.822, 11.179], [2.63, 4.281, 9.925], [7.906, 3.385, 9.162], [0.648, 3.273, 11.638], [3.947, 0.714, 8.191], [4.891, 1.342, 12.648], [9.305, 6.053, 7.712], [10.426, 1.526, 10.072], [6.349, 5.993, 7.667], [1.829, 5.485, 12.304], [4.926, 2.747, 11.76], [7.565, 9.588, 9.161], [6.233, 4.165, 5.731], [3.772, 9.479, 13.213], [6.339, 5.727, 6.061], [6.504, 0.295, 8.936], [5.008, 0.73, 9.449], [0.949, 10.404, 11.983], [2.498, 0.951, 6.046], [7.126, 8.416, 8.142], [6.422, 2.822, 6.598], [9.533, 4.225, 5.836], [2.415, 8.238, 15.232], [5.704, 7.265, 9.984], [3.472, 3.421, 12.094], [4.443, 10.193, 10.627], [5.906, 7.376, 8.373], [2.037, 2.783, 20.323], [8.656, 2.847, 20.325], [5.446, 9.513, 18.764], [8.822, 6.999, 24.076], [5.265, 8.44, 20.384], [1.818, 8.253, 22.491], [5.357, 4.617, 18.793], [1.822, 0.279, 22.686], [3.571, 9.666, 22.975], [5.321, 8.254, 22.493], [7.246, 5.527, 18.957], [0.074, 5.849, 24.499], [3.571, 3.042, 24.446], [8.821, 5.527, 22.689], [0.071, 8.289, 24.448], [5.32, 3.003, 22.49], [7.067, 3.041, 24.445], [7.071, 8.292, 24.451], [3.572, 0.602, 24.5], [7.522, 10.213, 16.941], [3.54, 4.278, 20.832], [5.83, 1.784, 18.424], [3.572, 4.414, 22.975], [0.071, 9.664, 22.977], [9.106, 6.246, 19.635], [8.659, 9.085, 18.913], [0.072, 3.041, 24.444], [7.07, 0.602, 24.504], [1.822, 3.004, 22.49], [7.071, 9.484, 20.873], [8.378, 8.117, 14.895], [3.572, 5.852, 24.502], [3.52, 9.424, 20.909], [8.82, 8.254, 22.493], [5.323, 0.278, 22.685], [0.025, 10.228, 18.898], [3.838, 7.009, 20.136], [5.32, 5.528, 22.686], [1.975, 9.118, 18.624], [7.071, 9.664, 22.979], [10.478, 9.284, 17.085], [1.823, 6.999, 24.073], [5.403, 2.882, 20.183], [0.067, 3.642, 20.673], [7.07, 0.24, 18.969], [8.82, 0.277, 22.69], [2.331, 3.77, 18.568], [5.322, 1.749, 24.073], [6.734, 7.008, 20.267], [8.821, 1.75, 24.075], [5.321, 6.999, 24.075], [7.07, 5.853, 24.499], [1.261, 1.243, 19.239], [2.055, 8.089, 20.354], [8.271, 3.811, 18.566], [0.072, 0.602, 24.5], [1.822, 1.751, 24.073], [7.472, 6.789, 17.369], [0.114, 9.097, 20.678], [3.461, 5.414, 18.902], [7.07, 4.415, 22.975], [3.289, 6.367, 17.145], [0.072, 4.415, 22.974], [7.115, 4.242, 20.834], [7.002, 1.655, 20.615], [7.452, 4.527, 14.311], [8.583, 7.913, 20.473], [1.824, 5.529, 22.683], [8.563, 8.521, 16.792], [3.567, 8.293, 24.445], [8.82, 3.003, 22.491], [1.722, 7.654, 17.077], [7.366, 2.496, 16.239], [9.058, 1.165, 19.143], [1.539, 6.583, 19.084], [6.187, 6.653, 14.923], [2.982, 7.499, 10.776], [0.036, 4.754, 18.0], [3.77, 1.755, 20.266], [3.562, 0.633, 17.861], [1.192, 9.342, 13.214], [7.58, 10.368, 13.432], [1.641, 2.759, 14.379], [0.241, 6.637, 16.34], [2.55, 0.409, 15.149], [10.454, 6.87, 13.81]]}, "structure_after_r2SCAN": {"cell_angstrom": [10.5, 10.5, 30.0], "elements": "Si O O O O O O O O O Si Si O Si O O O O O Si O O Si Si Si O O Si O O O O O Si Si Si Si O O O Si O Si O O Si O Si O O O O O O O Si Si O O Si O Si Si O O Si O O O O O Si Hf Hf O Hf Hf O O O Hf O Hf O O O O O O O O O O O Hf Hf O O O O O O O O O O O Hf O O O Hf O Hf Hf O Hf O O Hf O Hf Hf O O Hf O O Hf O O Hf Hf O Hf O O O Hf O Hf O O Hf Rb O O Ba Rb Ba O Ba O Rb Rb O O Ba", "tags": "01001000000011111010000110011010001111010101011010101011001001100001111011121212221222222221112211222112122112121211121212221112211121211112122111111111111111", "positions_angstrom": [[1.001, 0.464, 6.494], [0.66, 9.583, 10.514], [0.733, 9.462, 5.867], [10.414, 1.648, 6.152], [2.406, 0.64, 11.846], [9.079, 9.995, 8.831], [3.467, 5.588, 7.706], [7.79, 6.24, 5.506], [2.524, 7.428, 5.88], [0.857, 7.606, 7.818], [3.625, 1.691, 6.957], [9.263, 5.832, 6.088], [8.824, 2.579, 12.851], [3.934, 0.085, 12.049], [6.268, 3.535, 12.093], [8.764, 4.948, 12.034], [8.212, 7.148, 10.959], [1.061, 4.887, 8.055], [10.293, 0.791, 12.398], [0.24, 6.236, 8.448], [2.949, 3.075, 7.444], [9.174, 3.035, 8.185], [0.988, 7.881, 6.216], [8.827, 5.729, 10.618], [2.113, 4.065, 11.46], [4.939, 6.402, 5.557], [7.831, 2.153, 6.127], [9.813, 2.196, 11.472], [10.336, 6.12, 10.035], [4.55, 7.909, 7.638], [5.003, 2.158, 10.184], [6.599, 3.22, 8.185], [0.977, 0.293, 8.099], [2.572, 4.368, 8.318], [7.77, 3.838, 12.819], [0.006, 0.087, 9.363], [2.58, 9.322, 14.189], [7.226, 9.291, 10.728], [10.41, 6.859, 5.496], [6.059, 7.638, 12.578], [3.802, 6.824, 6.673], [8.329, 2.585, 10.518], [9.294, 2.764, 6.562], [7.888, 4.936, 9.599], [5.089, 1.95, 6.29], [6.727, 7.781, 11.186], [2.666, 4.196, 9.901], [7.906, 3.385, 9.162], [0.687, 3.223, 11.648], [3.947, 0.714, 8.191], [4.927, 1.256, 12.608], [9.305, 6.053, 7.712], [10.426, 1.498, 10.066], [6.349, 5.993, 7.667], [1.955, 5.442, 12.204], [4.95, 2.671, 11.739], [7.565, 9.588, 9.161], [6.233, 4.165, 5.731], [3.834, 9.349, 13.066], [6.339, 5.727, 6.061], [6.504, 0.295, 8.936], [5.008, 0.707, 9.43], [0.992, 10.315, 11.954], [2.498, 0.951, 6.046], [7.126, 8.416, 8.142], [6.422, 2.822, 6.598], [9.533, 4.225, 5.836], [2.669, 7.931, 14.977], [5.724, 7.22, 9.971], [3.497, 3.326, 12.091], [4.46, 10.139, 10.562], [5.906, 7.376, 8.373], [2.285, 2.218, 19.898], [8.915, 2.272, 19.918], [5.742, 8.905, 18.335], [9.08, 6.392, 23.656], [5.535, 7.848, 19.97], [2.076, 7.646, 22.071], [5.624, 4.049, 18.35], [2.08, -0.329, 22.266], [3.829, 9.058, 22.555], [5.579, 7.646, 22.073], [7.499, 4.969, 18.565], [0.332, 5.242, 24.079], [3.829, 2.435, 24.026], [9.079, 4.919, 22.27], [0.329, 7.682, 24.028], [5.578, 2.395, 22.07], [7.325, 2.434, 24.026], [7.328, 7.684, 24.031], [3.83, -0.005, 24.08], [7.762, 9.763, 16.555], [3.798, 3.71, 20.39], [6.046, 1.22, 18.055], [3.829, 3.807, 22.555], [0.329, 9.056, 22.558], [9.375, 5.696, 19.207], [8.902, 8.556, 18.523], [0.33, 2.433, 24.024], [7.328, -0.006, 24.084], [2.08, 2.396, 22.07], [7.322, 8.909, 20.461], [8.466, 7.702, 14.567], [3.83, 5.244, 24.082], [3.779, 8.826, 20.477], [9.078, 7.646, 22.073], [5.581, -0.33, 22.266], [0.284, 9.65, 18.486], [4.108, 6.428, 19.698], [5.578, 4.921, 22.267], [2.191, 8.542, 18.233], [7.329, 9.057, 22.56], [10.69, 8.678, 16.673], [2.081, 6.391, 23.653], [5.643, 2.316, 19.789], [0.324, 3.079, 20.259], [7.322, -0.305, 18.599], [9.078, -0.33, 22.271], [2.589, 3.206, 18.128], [5.58, 1.142, 23.654], [7.002, 6.422, 19.888], [9.079, 1.142, 23.655], [5.579, 6.392, 23.656], [7.328, 5.245, 24.08], [1.505, 0.685, 18.813], [2.324, 7.503, 19.95], [8.527, 3.246, 18.164], [0.33, -0.006, 24.08], [2.08, 1.143, 23.653], [7.643, 6.297, 17.03], [0.372, 8.513, 20.264], [3.736, 4.84, 18.469], [7.328, 3.807, 22.555], [3.653, 5.879, 16.723], [0.33, 3.807, 22.554], [7.363, 3.664, 20.414], [7.25, 1.088, 20.221], [7.408, 4.361, 14.26], [8.843, 7.35, 20.061], [2.082, 4.921, 22.263], [8.729, 8.025, 16.442], [3.825, 7.685, 24.025], [9.078, 2.396, 22.071], [1.981, 7.078, 16.708], [7.383, 2.147, 15.919], [9.323, 0.595, 18.776], [1.829, 5.997, 18.642], [6.003, 6.404, 14.863], [3.074, 7.446, 10.79], [0.277, 4.182, 17.61], [4.008, 1.187, 19.891], [3.806, 0.041, 17.527], [1.257, 9.182, 13.108], [7.675, 10.097, 13.499], [1.671, 2.511, 14.348], [0.572, 6.015, 15.915], [2.602, 0.139, 15.05], [10.539, 6.64, 13.528]]}, "run_times": ["melt and quench of 2 cells with the learned potential PET-MAD, 64 runs (158 atoms): 2,030 to 7,822 s each on 4 vCPUs (AMD EPYC, Intel Xeon).", "r²SCAN relaxation, 126 runs (158 atoms): 132 to 1,208 s each on 16 vCPUs (AMD EPYC, Intel Xeon).", "HSE06 single point, 4 runs (158 atoms): 403 to 913 s each on 16 vCPUs (AMD EPYC, Intel Xeon)."]}